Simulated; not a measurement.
{"formula": "SrBi2O6", "space_group": "P-31m", "property": "relaxed structure and ground state", "method": {"name": "HSEsol", "program": "dft", "in_general": "The crystal is relaxed with density functional theory in a plane-wave PAW code, using HSEsol, a hybrid of PBEsol with a quarter of exact exchange at short range, with spin. DFT starts from a learned potential's guess (PET-MAD or PET-OMat) where that lies near the starting structure, and from the starting structure too where the guess goes far. A few collinear magnetic orders are tried wherever a moment survives, and the relaxation keeps the starting symmetry unless such an order lowers it. All this is at 0 K, for perfectly ordered crystals, without zero-point energy, spin–orbit coupling, a Hubbard U or long-range dispersion forces. Here r²SCAN relaxes each crystal first and searches its magnetic orders. HSEsol then relaxes it again on a coarser k-mesh, and its energy is corrected to the usual mesh by the change that r²SCAN shows between the two. In HSE06, where we tested it, that leaves an error of about 2 meV per atom in an insulator, and up to 20 in a metal. Where both functionals give a crystal no moments and a gap of over 0.15 eV, and r²SCAN shows that the coarser mesh displaces its structure, that is corrected in the same way.", "caveats": ["HSEsol keeps HSE06's screening length, which HSE06's authors chose partly by its agreement with 13 solids' measured band gaps, and this crystal may have been among them."]}, "values": {"volume_Å3_per_atom": 15.5, "density_g_per_cm3": 7.16, "formation_energy_eV_per_atom": -1.378, "band_gap_eV": 3.0, "least_direct_gap_eV": 3.14, "magnetic_order": "none"}, "structure": {"cell": {"a": 5.503, "c": 5.32}, "sites": [["Sr", "1a", 0, 0, 0], ["Bi", "2d", "1/3", "2/3", 0.5], ["O", "6k", 0.3704, 0, 0.2853]], "relaxed_in": "HSEsol", "starting_structure": "a measured one from the Crystallography Open Database", "before_relaxation": {"space_group": "P-31m", "cell": {"a": 5.541, "c": 5.34}, "sites": [["Sr", "1a", 0, 0, 0], ["Bi", "2d", "1/3", "2/3", 0.5], ["O", "6k", 0.3722, 0, 0.2764]]}}, "measured": ["Measured at an unlisted temperature: a = 5.541 Å and c = 5.340 Å (Kumada et al., Journal of Asian Ceramic Societies 2, 150, 2014; COD 1544910). The relaxed volume is 1.7% smaller. In the measured cell, the relaxed fractional coordinates put every atom within 0.05 Å of its measured place."], "notes_on_the_results": {"notes": ["Relaxed SrBi₂O₆: space group P-31m, 9 atoms in the primitive cell, 15.50 Å³ per atom, 7.16 g/cm³", "Neighbours: Sr has 6 O at 2.54 Å [SrO₆ octahedron]. Bi has 6 O at 2.08 Å [BiO₆ octahedron, angles 81 to 95°]. O has 2 Bi at 2.08 Å (99° apart) and 1 Sr at 2.54 Å. The shortest Bi–Bi distance is 3.18 Å.", "Formation energy: −1.378 eV per atom, from fcc Sr (space group Fm-3m, ferromagnetic in the lowest state that our search found in HSEsol, unlike the real metal), rhombohedral Bi (space group R-3m) and O₂ molecules.", "Magnetism: no moments.", "r²SCAN had relaxed the crystal to 16.04 Å³ per atom.", "Band gap (HSEsol): 3.00 eV, indirect, from a point near k = (0.33, 0.33, 0.23) to Γ. The least direct gap is 3.14 eV, at Γ. On this structure r²SCAN's gap is 2.05 eV, and its least direct gap is 2.27 eV. Here k is in the reciprocal axes of the conventional cell."]}, "run_times": {"this_calculation": ["r²SCAN single point, 4 runs (9 atoms): from 4 s (4×4×4 k-mesh) to 7 s (7×7×7 k-mesh) on 4 vCPUs, summing to 23 s.", "r²SCAN relaxation (9 atoms, 80 k-points, 4 steps): 18 s on 4 vCPUs (AMD EPYC 7R43).", "HSEsol relaxation (9 atoms, 4×4×4 k-mesh, 5 steps): 63 s on 16 vCPUs (Intel Xeon).", "r²SCAN single point with band energies, 3 runs (9 atoms, 80 k-points): from 4 s (bands at 15 k-points) to 6 s (bands at 66 k-points) on 4 vCPUs (AMD EPYC), summing to 14 s.", "HSEsol single point with band energies (9 atoms, 80 k-points, bands at 1 k-point): 16 s on 16 vCPUs (AMD EPYC).", "Together these used 25 vCPU-minutes."]}}